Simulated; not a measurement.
{"formula": "K2SrCeF8", "space_group": "I-4m2", "property": "Bader charges", "method": {"name": "r²SCAN, with Bader's analysis of the density", "program": "our DFT code", "known_error": "In our tests on over 100 crystals, our DFT code's and VASP's mean charges of an element differed by 0.01 e in the median, and by about 0.3 e at most, in perchlorates, where our DFT code's match a calculation with all the electrons."}, "notes": ["A Bader charge is not an oxidation state: in a salt it's usually smaller, and in an alloy it also counts how the atoms share the space.", "Our own script averages the atoms' charges, and gives any maximum of the density on a bond between two like atoms of a non-metal or metalloid to those atoms.", "The remaining notes are on the crystal's structure and ground state.", "The gap of a halide in r²SCAN is typically 25 to 35% too narrow, by our tests."], "structure": {"cell": {"a": 5.901, "c": 11.299}, "sites": [["K", "2a", 0, 0, 0], ["K", "2c", 0, 0.5, 0.25], ["Sr", "2b", 0, 0, 0.5], ["Ce", "2d", 0, 0.5, 0.75], ["F", "16j", 0.2148, 0.2692, 0.6324]], "relaxed_in": "r²SCAN", "starting_structure": "a calculated one from the Alexandria database"}, "values": {"mean_charges_e": {"K": 0.9, "Sr": 1.74, "Ce": 2.66, "F": -0.77}, "mean_basin_volumes_Å3": {"K": 18.0, "Sr": 16.9, "Ce": 15.1, "F": 15.4}}, "ground_state": {"method": "r²SCAN", "program": "our DFT code", "energy_above_hull_meV_per_atom": 7, "magnetic_order": "none"}, "notes_on_the_results": {"notes": ["The basins leave out 3% of the cell, where the density is under 0.001 electrons per bohr³."]}, "run_times": {"this_property": ["Our DFT code, r²SCAN single point with Bader charges (12 atoms, 200 k-points): 29 s on 4 vCPUs (Intel Xeon)."]}}